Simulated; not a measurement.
{"material": "amorphous SiO₂/largely crystalline HfO₂ with an oxide layer of 75% Zr and 25% Al", "family": "dipole layers between amorphous silica and largely crystalline hafnia", "design": {"dopant": "Zr", "codopant": "Al", "share": 25}, "added_cations_1e14_per_cm2": {"Al": 1.81, "Zr": 5.44}, "method": "Learned potentials made this structure. NEP89 quenched the two films, and PET-MAD relaxed them, and then, with every mass set to 25 u, melted the middle of the stack at 5000 K, held it at 3200 K for 4.5 ps, cooled it to 1400 K in 9 ps and then to 100 K, and relaxed it. r²SCAN at 500 eV (PAW, Γ point, dipole correction) then relaxed it for up to 12 steps, towards 0.12 eV/Å. Atoms tagged 0 stayed where the potentials put them, and those tagged 2 moved as one body. The undoped stacks' and crystalline oxides' values were calculated beforehand in the DFT code, with the same PAW files. A threshold shift is the vacuum step of a blank, which is the same stack with a layer of HfO₂, less this stack's.", "check_against_measurements": "This method missed its check: for six elements, differences between mean shifts were 0.32 V off, where 0.25 was allowed and predicting no change gives 0.44. That supports a large change's direction, and not its size. The other quantities are unchecked. Measured with Al alone, in other stacks: +40 mV for each 10¹⁴/cm² (Suarez-Segovia et al., IEEE Electron Device Letters), and +0.12 V for 0.56 nm of its oxide (Zheng et al., IEEE Transactions on Electron Devices, 2022). No measured shift was compared for Zr.", "limits": "There is no silicon channel, gate metal or fixed charge, and the layer was put at the interface by hand. The potentials have no explicit long-range electrostatics. PET-MAD's energies favour large dipoles more than r²SCAN's do, so it probably exaggerates differences between layers. The slab's free faces can set its gap. The melt's height is fixed by an assumed volume for each oxide, which the added thickness mostly repeats.", "note": "This is one small glass. Its step scatters from glass to glass by 0.6 to 1.2 V, depending on the layer, so only the mean of many is a prediction. A state's shares are as the DFT code divides it among the atoms, and another division would give other shares.", "zero_of_the_shifts": "The blank only adds HfO₂ to HfO₂, which should shift nothing, yet its vacuum step lies 0.26 ± 0.05 V from that of the stack with no layer, for an unknown cause. So the zero of these shifts is unsure by about that much, and those from the blank were mostly more negative than the measured ones. This layer's mean shift is negative from the blank and positive from the stack with no layer, so the calculation doesn't show which way it moves a threshold.", "threshold_shift_of_all_cells_V": {"mean": -0.049, "standard_error": 0.066, "cells": 128, "mean_from_the_stack_with_no_layer": 0.216}, "r2SCAN": {"vacuum_step_hafnia_less_silica_eV": -0.546, "slab_gap_eV": 4.129, "highest_filled_state_shares": {"Si": 0.0, "O": 0.95, "Hf": 0.05, "Al": 0.0, "Zr": 0.0}, "lowest_empty_state_shares": {"Si": 0.01, "O": 0.33, "Hf": 0.02, "Al": 0.01, "Zr": 0.62}, "threshold_shift_V": -1.081, "largest_force_left_eV_per_angstrom": 0.069, "dopants": {"Al": {"effective_coordination_number": 4.13, "oxygen_bond_angstrom": 1.827, "share_of_its_oxygens_on_Si": 0.14, "share_of_its_oxygens_on_Hf": 0.29}, "Zr": {"effective_coordination_number": 5.37, "oxygen_bond_angstrom": 2.093, "share_of_its_oxygens_on_Si": 0.14, "share_of_its_oxygens_on_Hf": 0.71}}, "Si_O_Si_bridges": 43, "oxygens_on_one_Si": 10, "O_O_bonds": 0}, "structure_from_the_learned_potentials": {"cell_angstrom": [10.5, 10.5, 29.0], "elements": "Si Si O O Si O O Si O Si Si Si O O O O Si Si O O O O Si O O O O O Si O Si O O O O O Si O Si O Si O O O O O O O O O Si O Si Si Si Si O Si O O O O O Si Si O O O O O O Si O O O O O O Hf O O O O O Hf O O Hf O Hf O O Hf O O O Hf Hf O Hf Hf O O Hf O O O O Hf Hf O Hf Hf Hf O O O O Hf O O O O O O O Hf O Hf Hf O O Hf O O O O Hf Hf Hf O Hf O O Al Zr Zr O O O Al Zr O Zr O O O O O O Zr O O O O Zr O", "tags": "10011110111001011101001010100101101010011100011111101000111000010011101011221221211222222111112112122221121222212121111222111111212221212121112211111111111111111111111", "positions_angstrom": [[7.715, 2.655, 11.336], [10.06, 7.42, 6.33], [2.42, 7.739, 7.468], [3.792, 7.883, 9.713], [0.582, 0.084, 13.652], [0.644, 3.632, 9.37], [5.757, 5.958, 9.496], [6.4, 3.985, 6.876], [5.749, 10.069, 10.891], [2.186, 1.968, 11.943], [7.172, 8.986, 14.936], [7.18, 6.887, 6.024], [9.618, 8.591, 7.382], [4.227, 9.248, 12.916], [2.889, 2.609, 8.392], [0.768, 9.384, 9.857], [0.071, 3.827, 10.823], [7.072, 4.976, 9.521], [6.654, 5.325, 5.934], [10.461, 5.298, 11.54], [2.307, 5.9, 5.673], [6.117, 7.909, 5.293], [4.312, 4.197, 11.626], [0.992, 3.598, 6.866], [4.245, 3.85, 10.022], [8.722, 7.001, 5.464], [9.575, 7.779, 11.248], [6.251, 1.048, 8.44], [8.091, 9.01, 7.746], [6.784, 3.783, 10.602], [3.432, 8.661, 8.318], [2.055, 1.086, 10.594], [9.846, 0.652, 14.465], [0.709, 1.144, 8.314], [9.224, 3.051, 10.959], [4.889, 4.062, 7.446], [9.082, 6.272, 11.457], [2.571, 5.163, 8.147], [4.986, 8.916, 5.918], [3.834, 5.789, 11.404], [1.58, 0.164, 9.302], [0.015, 10.023, 12.235], [0.806, 8.001, 5.426], [0.138, 6.085, 7.091], [6.625, 2.439, 6.295], [10.256, 8.173, 19.897], [7.594, 1.226, 10.663], [7.497, 2.698, 12.913], [1.14, 3.275, 11.937], [8.348, 5.808, 10.083], [4.75, 6.81, 10.489], [2.778, 10.134, 8.311], [0.385, 8.744, 11.322], [1.266, 2.675, 8.201], [3.678, 4.028, 8.512], [6.469, 0.862, 6.815], [2.398, 4.32, 14.189], [5.648, 9.049, 12.191], [1.387, 9.435, 14.464], [7.447, 4.266, 8.075], [7.717, 10.283, 6.759], [4.834, 8.659, 7.524], [3.55, 8.438, 5.231], [6.768, 0.193, 9.777], [1.484, 5.181, 6.921], [7.299, 7.582, 7.509], [5.272, 4.304, 12.928], [7.754, 9.507, 9.246], [6.802, 9.061, 13.344], [5.354, 0.035, 5.89], [5.738, 7.576, 11.508], [2.321, 7.546, 5.853], [4.958, 1.176, 19.115], [8.709, 4.912, 15.835], [3.674, 4.481, 23.718], [6.12, 7.975, 23.765], [5.798, 6.226, 18.089], [6.439, 6.223, 21.953], [7.556, 0.976, 22.233], [5.087, 8.049, 19.588], [3.718, 6.22, 21.757], [6.448, 7.934, 15.905], [2.61, 7.889, 20.114], [8.973, 9.723, 21.756], [7.557, 4.474, 22.239], [8.927, 7.976, 23.714], [3.673, 0.976, 23.708], [2.308, 7.972, 22.235], [6.114, 0.971, 23.758], [1.276, 0.806, 18.382], [7.72, 0.931, 20.132], [2.482, 9.644, 18.201], [6.558, 8.126, 17.987], [1.072, 4.46, 16.416], [8.921, 0.978, 23.71], [8.815, 8.599, 15.17], [1.448, 4.508, 18.41], [10.221, 6.223, 23.342], [6.25, 4.337, 15.306], [2.308, 4.475, 22.239], [4.973, 9.721, 23.337], [6.438, 2.726, 21.951], [1.193, 9.724, 21.955], [2.674, 8.234, 13.592], [7.886, 9.858, 17.918], [6.118, 4.47, 23.769], [8.524, 7.003, 17.701], [8.967, 2.729, 21.757], [4.97, 6.222, 23.345], [2.304, 0.975, 22.237], [3.718, 2.731, 21.758], [8.95, 6.429, 19.631], [7.559, 7.973, 22.239], [3.746, 2.639, 19.703], [1.189, 6.223, 21.948], [5.093, 2.066, 16.048], [8.46, 1.78, 16.756], [7.694, 8.055, 20.007], [5.744, 4.404, 17.352], [8.925, 4.481, 23.715], [3.721, 9.721, 21.752], [1.188, 2.724, 21.948], [2.559, 0.877, 20.142], [3.951, 4.498, 16.406], [4.777, 4.284, 19.199], [2.488, 4.44, 20.18], [9.294, 0.001, 16.286], [2.7, 6.205, 18.165], [10.22, 9.723, 23.344], [4.076, 6.27, 19.6], [0.87, 7.971, 23.765], [0.864, 0.975, 23.766], [4.97, 2.724, 23.344], [8.026, 4.588, 20.066], [0.868, 4.471, 23.765], [0.278, 5.945, 19.096], [3.677, 7.974, 23.707], [4.041, 9.795, 19.467], [10.219, 2.724, 23.342], [9.059, 9.815, 19.596], [9.879, 3.542, 14.107], [6.287, 1.016, 17.252], [6.444, 9.722, 21.945], [8.967, 6.226, 21.756], [0.75, 4.49, 13.491], [9.992, 3.11, 16.184], [1.248, 7.873, 18.536], [3.572, 2.768, 12.181], [8.249, 5.894, 12.791], [1.774, 1.171, 13.265], [1.941, 5.75, 15.459], [8.55, 2.69, 19.455], [10.175, 1.072, 19.546], [7.79, 4.345, 14.005], [5.301, 9.726, 17.728], [6.851, 2.885, 18.192], [1.611, 7.917, 11.945], [2.328, 2.606, 18.264], [10.447, 9.632, 17.823], [10.061, 3.495, 18.296], [4.353, 3.561, 14.747], [3.114, 6.895, 14.866], [0.522, 1.384, 16.605], [0.84, 7.116, 16.617], [7.16, 10.491, 15.552], [9.555, 6.778, 15.877], [0.457, 6.051, 14.327]]}, "structure_after_r2SCAN": {"cell_angstrom": [10.5, 10.5, 29.0], "elements": "Si Si O O Si O O Si O Si Si Si O O O O Si Si O O O O Si O O O O O Si O Si O O O O O Si O Si O Si O O O O O O O O O Si O Si Si Si Si O Si O O O O O Si Si O O O O O O Si O O O O O O Hf O O O O O Hf O O Hf O Hf O O Hf O O O Hf Hf O Hf Hf O O Hf O O O O Hf Hf O Hf Hf Hf O O O O Hf O O O O O O O Hf O Hf Hf O O Hf O O O O Hf Hf Hf O Hf O O Al Zr Zr O O O Al Zr O Zr O O O O O O Zr O O O O Zr O", "tags": "10011110111001011101001010100101101010011100011111101000111000010011101011221221211222222111112112122221121222212121111222111111212221212121112211111111111111111111111", "positions_angstrom": [[7.715, 2.651, 11.357], [10.06, 7.42, 6.33], [2.42, 7.739, 7.468], [3.746, 7.888, 9.7], [0.394, 0.315, 13.498], [0.577, 3.653, 9.31], [5.777, 6.016, 9.586], [6.4, 3.985, 6.876], [5.586, 10.033, 10.664], [2.198, 2.063, 11.888], [7.018, 9.419, 14.684], [7.18, 6.887, 6.024], [9.618, 8.591, 7.382], [4.148, 9.639, 12.855], [2.889, 2.609, 8.392], [0.79, 9.417, 9.806], [0.029, 3.807, 10.781], [7.082, 5.014, 9.506], [6.654, 5.325, 5.934], [10.384, 5.312, 11.473], [2.307, 5.9, 5.673], [6.117, 7.909, 5.293], [4.285, 4.252, 11.563], [0.992, 3.598, 6.866], [4.312, 3.826, 9.985], [8.722, 7.001, 5.464], [9.641, 7.828, 11.134], [6.251, 1.048, 8.44], [8.091, 9.01, 7.746], [6.871, 3.821, 10.583], [3.432, 8.661, 8.318], [2.122, 1.131, 10.56], [9.643, 1.026, 14.134], [0.709, 1.144, 8.314], [9.248, 2.93, 10.947], [4.889, 4.062, 7.446], [9.056, 6.363, 11.32], [2.571, 5.163, 8.147], [4.986, 8.916, 5.918], [3.686, 5.77, 11.28], [1.61, 0.196, 9.295], [-0.096, 10.156, 12.094], [0.806, 8.001, 5.426], [0.138, 6.085, 7.091], [6.625, 2.439, 6.295], [10.042, 8.714, 19.595], [7.465, 1.202, 10.757], [7.449, 2.822, 12.912], [1.18, 3.358, 11.818], [8.398, 5.864, 9.928], [4.669, 6.834, 10.517], [2.778, 10.134, 8.311], [0.384, 8.852, 11.279], [1.266, 2.675, 8.201], [3.678, 4.028, 8.512], [6.469, 0.862, 6.815], [2.251, 4.756, 13.998], [5.487, 9.214, 12.082], [1.095, 9.705, 14.448], [7.447, 4.266, 8.075], [7.717, 10.283, 6.759], [4.834, 8.659, 7.524], [3.55, 8.438, 5.231], [6.744, 0.197, 9.755], [1.484, 5.181, 6.921], [7.299, 7.582, 7.509], [5.307, 4.477, 12.796], [7.776, 9.536, 9.242], [6.745, 9.363, 13.083], [5.354, 0.035, 5.89], [5.471, 7.646, 11.646], [2.321, 7.546, 5.853], [4.722, 1.736, 18.736], [8.456, 5.34, 15.534], [3.46, 5.057, 23.392], [5.905, 8.551, 23.439], [5.494, 6.831, 17.826], [6.225, 6.799, 21.627], [7.342, 1.551, 21.907], [4.871, 8.637, 19.34], [3.504, 6.796, 21.431], [6.255, 8.403, 15.65], [2.388, 8.474, 19.782], [8.759, 10.299, 21.43], [7.342, 5.05, 21.913], [8.713, 8.551, 23.388], [3.459, 1.552, 23.382], [2.094, 8.548, 21.909], [5.9, 1.547, 23.432], [1.07, 1.352, 18.074], [7.508, 1.479, 19.808], [2.267, 10.193, 17.853], [6.333, 8.673, 17.742], [0.875, 4.946, 16.146], [8.707, 1.553, 23.384], [8.647, 9.052, 14.935], [1.232, 5.061, 18.122], [10.007, 6.799, 23.016], [6.003, 4.748, 15.171], [2.094, 5.05, 21.913], [4.758, 10.297, 23.011], [6.224, 3.301, 21.625], [0.979, 10.3, 21.629], [2.585, 8.707, 13.624], [7.663, 10.405, 17.612], [5.904, 5.046, 23.443], [8.278, 7.465, 17.398], [8.752, 3.304, 21.431], [4.756, 6.798, 23.019], [2.09, 1.551, 21.911], [3.503, 3.307, 21.432], [8.75, 6.974, 19.33], [7.345, 8.549, 21.912], [3.55, 3.216, 19.378], [0.974, 6.798, 21.622], [4.827, 2.28, 15.611], [8.235, 2.291, 16.363], [7.487, 8.614, 19.674], [5.629, 4.978, 17.216], [8.711, 5.057, 23.389], [3.506, 10.297, 21.426], [0.973, 3.3, 21.622], [2.364, 1.43, 19.82], [3.83, 4.715, 16.435], [4.687, 4.854, 19.079], [2.306, 5.013, 19.85], [9.092, 0.498, 15.983], [2.488, 6.753, 17.848], [10.006, 10.298, 23.018], [3.855, 6.84, 19.3], [0.655, 8.547, 23.439], [0.65, 1.551, 23.44], [4.756, 3.3, 23.018], [7.792, 5.151, 19.727], [0.654, 5.047, 23.439], [0.07, 6.489, 18.818], [3.463, 8.55, 23.381], [3.802, 10.349, 19.15], [10.004, 3.3, 23.016], [8.854, 10.365, 19.29], [9.746, 3.927, 13.884], [6.081, 1.481, 16.932], [6.23, 10.298, 21.619], [8.753, 6.801, 21.43], [0.606, 4.883, 13.296], [9.786, 3.599, 15.923], [1.021, 8.42, 18.216], [3.57, 2.872, 12.206], [8.096, 6.102, 12.576], [1.716, 1.256, 13.17], [1.655, 6.258, 15.216], [8.35, 3.234, 19.178], [9.969, 1.616, 19.234], [7.481, 4.61, 13.793], [5.073, 10.233, 17.415], [6.662, 3.362, 17.882], [1.648, 8.156, 11.98], [2.08, 3.151, 17.989], [10.228, 10.157, 17.543], [9.848, 4.025, 18.019], [4.152, 3.909, 14.673], [2.986, 7.288, 14.796], [0.303, 1.868, 16.284], [0.575, 7.561, 16.336], [6.978, 10.94, 15.234], [9.297, 7.206, 15.584], [0.249, 6.477, 14.051]]}, "run_times": ["melt and quench of 2 cells with the learned potential PET-MAD, 64 runs (167 atoms): 2,811 to 7,148 s each on 4 vCPUs (AMD EPYC, Intel Xeon).", "r²SCAN relaxation, 128 runs (167 atoms): 130 to 963 s each on 16 vCPUs (AMD EPYC, Intel Xeon).", "HSE06 single point, 4 runs (167 atoms): 444 to 1,041 s each on 16 vCPUs (AMD EPYC, Intel Xeon)."]}